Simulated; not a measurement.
{"fragment": "HN(CH3)2", "formula": "C2H7N", "face": "Co(0001)", "about": "Part of a network of reactions for the thermal atomic layer deposition of Co on itself. The slab was cut from the crystal at rev-vdW-DF2's lattice (a = 2.478, c = 4.003 Å), and is 6.0 Å thick, with its lowest 50% of atoms held. It's a magnet in rev-vdW-DF2, with up to 1.7 μB on an atom, and the learned potentials that proposed its structures take no spin. In rev-vdW-DF2's tests of this slab with Cl, CO and an adatom, a finer k-mesh than the energies' moved an energy of adsorption by up to 0.02 eV (1.2%), a wider cell (where the site was the same) by 0.01 eV (0.7%), and more held layers by 0.02 eV (0.9%), where the percentages are of those energies' mean size. r²SCAN+rVV10 makes the clean slab a stronger magnet than rev-vdW-DF2 does (1.80 μB an atom against 1.67), and can stand apart on it: counted from CH₄ and H₂, it puts a C atom 0.67 eV higher, against at most 0.13 on the pure metals without spin.", "method": "Plane-wave PAW DFT. rev-vdW-DF2 made the structures and vibrations, from starts that learned potentials proposed, and r²SCAN+rVV10, optB88-vdW and RPBE are single points on those structures. optB88-vdW is close kin to rev-vdW-DF2, so their agreement shows little, and RPBE has no dispersion, so it binds large fragments too weakly. A star marks what is adsorbed. Each fragment is alone in its cell on a clean face, where a film that grows is crowded and rough. Energies are electronic, with no zero-point energy unless they say so. The slab is Co64, with its lowest 32 atoms held, in a cell of 0.85 nm² by 22.5 Å, with a dipole correction. Its k-mesh is 2×2 shifted for structures and 3×3 shifted for energies, which are extrapolated from a Gaussian smearing of 0.2 eV. Each energy had a search for lower electronic states. rev-vdW-DF2's also tested for a magnet, and the other methods have spin only where it found one. Free molecules and solids were relaxed in rev-vdW-DF2 too, in cells and meshes of their own, and each method has one cutoff for them and the slab. Atoms count as bonded within 1.22 times the sum of their covalent radii plus 0.1 Å, and hollows of different stacking aren't told apart. Wavenumbers are with the slab held still, so by the reduced mass the stretch of a bond to one of its atoms is too low, by up to about half where that atom is much the lighter.", "search": "The learned potential PET-MAD relaxed 112 starts, which were made by docking it at random sites. It then tried 64 changes to the lowest. Another learned potential relaxed 144 more starts. DFT relaxed 3 of the proposed structures.", "known_errors": ["Against 9 binding energies of H, O and small molecules on Ru, Rh and Ir, derived from measurements, the mean absolute error was 0.33 eV (29% of the mean size) in rev-vdW-DF2, 0.49 (43%) in r²SCAN+rVV10, 0.33 (29%) in optB88-vdW and 0.29 (25%) in RPBE. In rev-vdW-DF2, all of them were too strong. RPBE's error is mostly that of NH₃ and two alkanes, which it binds too weakly or not at all. In rev-vdW-DF2, 7 differences between them of over 0.2 eV (0.61 on average) were 25% off, and 100% had the right sign. So rev-vdW-DF2 missed our pass mark (0.2 eV and 25%, with differences under 50% off and 85% right in sign). Trends between faces are barely tested. No measured case had a halogen, a precursor or a large ligand, or was on Mo or a compound.", "A random 75 early fragments were searched again, about three times as hard and from another seed. In rev-vdW-DF2 that found a state over 0.1 eV lower (3% of a mean formation energy) in 6 of them, by at most 0.8 eV. The larger ones among them had had about 50 to 65 starts on PET-MAD, where later ones have 112."], "adsorption_energy_eV": {"reaction": "HN(CH3)2(g) → HN(CH3)2*", "rev-vdW-DF2": -1.1, "r²SCAN+rVV10": -1.24, "optB88-vdW": -1.15, "RPBE": -0.21, "range": "1.03 eV, 111% of their mean size (0.14 eV without RPBE)", "signs": "agree"}, "formation_energy_eV": {"reaction": "2 CH4(g) + NH3(g) → HN(CH3)2* + 2 H2(g)", "rev-vdW-DF2": 0.79, "r²SCAN+rVV10": 0.87, "optB88-vdW": 0.73, "RPBE": 1.98, "range": "1.25 eV, 114% of their mean size (0.14 eV without RPBE)", "signs": "agree"}, "desorption": {"about": "Whole, by detailed balance with an ideal gas, assuming that every collision sticks with no barrier, on 15 sites a nm². It may react sooner. The adsorbate's atoms vibrate harmonically on a rigid slab, with imaginary modes and those under 50 cm⁻¹ raised to that, which understates the entropy of what is loosely bound.", "°C": [200, 300, 400], "rev-vdW-DF2_zero_point_change_on_adsorbing_eV": 0.06, "free_energy_of_adsorption_at_10_Pa_eV": {"rev-vdW-DF2": [0.19, 0.44, 0.69], "r²SCAN+rVV10": [0.05, 0.3, 0.55], "optB88-vdW": [0.14, 0.4, 0.65]}, "log10_rate_constant_per_s": {"rev-vdW-DF2": [6.1, 7.9, 9.2], "r²SCAN+rVV10": [4.6, 6.7, 8.1], "optB88-vdW": [5.6, 7.5, 8.8], "range": [1.5, 1.2, 1.1]}, "unbound_at_this_structure_or_too_weakly_bound_for_a_rate_in": ["RPBE"]}, "in_rev-vdW-DF2": {"bonded": "N to 1 Co", "bonds_to_the_slab_Å": {"N5–Co(s)": [2.12]}, "own_bonds_Å": {"C1–N5": 1.48, "N5–C7": 1.48}, "bader_charge_e": 0.07, "bader_charges_e": {"C1": 0.29, "N5": -0.96, "C7": 0.29}, "work_function_eV": {"clean": 5.21, "with_it": 4.02}, "d_band_centre_of_the_bonded_atoms_when_clean_eV": -1.39, "moment_of_the_cell_μB": {"clean": 106.89, "with_it": 106.59}, "largest_move_of_a_slab_atom_Å": 0.17, "wavenumbers_cm-1": "56 69 84 174 206 261 263 344 431 863 956 987 1033 1102 1168 1218 1378 1395 1403 1414 1434 1439 1444 2897 2899 2971 2973 3002 3003 3301", "structure_Å": "C1 0.00 0.00 2.97; H2 0.15 -0.13 4.05; H3 -0.90 0.62 2.80; H4 0.87 0.52 2.54; N5 -0.17 -1.31 2.29; H6 0.71 -1.83 2.39; C7 -1.23 -2.09 2.97; H8 -2.20 -1.61 2.80; H9 -1.27 -3.10 2.54; H10 -1.04 -2.16 4.05; Co(s) -0.27 -1.25 0.17"}, "run_times": ["a search for a fragment's poses with the learned potential PET-MAD (74 atoms): 418 s on 16 vCPUs (AMD EPYC).", "relaxations with a learned potential, and not DFT (74 atoms): 18 s on one shared H100.", "rev-vdW-DF2 relaxation of a slab, 4 runs (64 to 74 atoms): 82 to 389 s each on 16 vCPUs (AMD EPYC, Intel Xeon).", "rev-vdW-DF2 single point on a slab, with a search for lower electronic states, 3 runs (64 to 74 atoms): 129 to 294 s each on 16 vCPUs (AMD EPYC, Intel Xeon).", "r²SCAN+rVV10 single point on a slab, with a search for lower electronic states, 2 runs (64 to 74 atoms): 241 to 266 s each on 16 vCPUs (AMD EPYC).", "optB88-vdW single point on a slab, with a search for lower electronic states, 2 runs (64 to 74 atoms): 277 to 701 s each on 16 vCPUs (Intel Xeon).", "RPBE single point on a slab, with a search for lower electronic states, 2 runs (64 to 74 atoms): 124 to 139 s each on 16 vCPUs (AMD EPYC).", "rev-vdW-DF2 force constants of an adsorbate by finite differences in the DFT code, 2 runs (74 atoms): 875 to 1,839 s each on 16 vCPUs (AMD EPYC, Intel Xeon)."]}